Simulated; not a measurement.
{"title": "Infrared bands before and after a step. Ligand exchange on a hydrogen-ended face, on Si(111), with one H on each top Si atom: SiMe₃(NMe₂) binds at Si–H and loses NMe₂ as HNMe₂", "sort": "ligand exchange on a hydrogen-ended face", "process": "Steps of this sort occur in an inhibitor's adsorption for area-selective deposition. These molecules and this surface are one of many combinations that were calculated for comparison, and need not be a working process.", "equation": "Si–H* + SiMe₃(NMe₂) → Si–SiMe₃* + HNMe₂", "notation": "A star marks what is bound to the surface. Me is methyl and NMe₂ is dimethylamido.", "surface": "Si(111), with one H on each top Si atom", "molecules": ["SiMe₃(NMe₂), (dimethylamino)trimethylsilane (DMATMS)", "HNMe₂, dimethylamine"], "series": [{"series": "on several surfaces: SiMe₃(NMe₂) binds at X–H and loses NMe₂ as HNMe₂", "what_changes": "the surface", "here": "Si(111), with one H on each top Si atom"}, {"series": "on Si(111), with one H on each top Si atom: a precursor of Si binds at Si–H and loses NMe₂ as HNMe₂", "what_changes": "the rest of the precursor", "here": "SiMe₃(NMe₂)"}], "method": {"structures": "The slab was cut from the bulk crystal, with 3 bilayers and an H-capped back. The lowest bilayer and its H are held. The cell has r²SCAN+rVV10's own lattice constants. A learned potential (or in a few steps a rule) proposed the step's product, and r²SCAN+rVV10 in our DFT code relaxed it and the surface before the step. Lower forms may exist. The periodic cell is 11.53 by 11.53 Å at 120°, with about 10 Å of vacuum along z. For this record each method relaxed all but the 27 held atoms again, in that same cell, by our quasi-Newton optimiser on VASP's forces, to 0.015 eV/Å unless a doubt says otherwise.", "dft": "Plane-wave PAW DFT in VASP 6.6.1, with a cutoff of 520 eV, a 2×2 mesh of k-points shifted from Γ by 0.5 and 0.5 of a step, Gaussian smearing of 0.01 eV, a dipole correction, and no spin unless a note says so. A value is r²SCAN+rVV10's unless it names another method.", "vibrations": "Each method's force constants are from central differences of its forces, at ±0.03 Å, or ±0.015 Å for an H on C, N, O, F or another H. Only the atoms whose positions are listed move: the added and the reacting groups, some other groups whose bond to H the step stretches, shortens or turns, and some of the atoms that hold them. The others are held in place, and atoms that a translation of the slab relates share their constants.", "bands": "A band gathers nearby modes with one assignment, and gives their summed intensity and their mean wavenumber, weighted by the intensities of r²SCAN+rVV10's modes. Another method's modes, and those with every moving H replaced by D, are matched by overlap, and left out where that is poor. Modes under 300 cm⁻¹ aren't given, nor the slab's own, nor most that are dark because like groups move out of phase. A band's coupling is the kinetic energy that the held neighbours would have as free masses, as a share of its own. It's stated from 4%, where the band is less sure, and the band is left out from 8%, or from 30% for a ligand's own motion. Some that are given still lie among the slab's own phonons, and would mix with them.", "assignments": "Our code makes the assignments, by each bond's share of the potential energy and the bends' kinetic energies. Shares are rough for bends, and for bonds in a ring or a bridge, so a name with a share under half is unsure too. “On” lists a group's bonded neighbours, and a dash says nothing of a bond's order. Symmetric and antisymmetric compare a bridge's bonds to like atoms, and otherwise the like bonds of the atom that is named first. A force constant is the Cartesian one between the bond's two atoms, along the bond, and not a valence one.", "intensities": "An intensity is the usual double-harmonic one, per mole of cells, for only the named directions of the field. The normal one is from the slope of the whole cell's dipole, so it includes the slab's screening, and is that for a field in the vacuum. That slope is found from the forces in fields of ±0.1 V/Å. The in-plane one sums both directions, from PBEsol's Born charges by perturbation theory, with no dipole correction. These are rough on so few k-points, and what their sum misses zero by is taken off the slab's own heavy atoms. ", "anharmonicity": "“With anharmonicity” is an estimate for stretches of H, which takes each bond as a Morse oscillator whose exponent is from DFT's forces at ±0.06 Å, with one exponent for all of a carbon's H. It's rough for hydrogen-bonded groups."}, "known_errors": ["Against 31 measured bands of groups on semiconductors, r²SCAN+rVV10's wavenumbers (with anharmonicity for stretches of H, and otherwise harmonic) are a median 0.6% off, or 12 cm⁻¹, with 12 too high. 30 are within 6%, and the worst is 7% off. Of 23 differences of 20 cm⁻¹ or more between like bands, 23 have the right sign, and their median error is 30%. That passed our marks, which were a median of 2.5%, nine in ten within 6%, four signs in five, and differences to 50%.", "Intensities weren't checked on surfaces. In 21 measured bands of 8 small gases, r²SCAN+rVV10's are a median 18% off, and lie between 0.7 and 1.6 times the measured ones, which are themselves unsure by 10 to 20%.", "On 10 structures, letting one more shell of atoms move moved the bands above 1200 cm⁻¹ by a median of under 0.1% (at most 0.9%), and moved or split the lower ones by a median 0.7% (at most 7.4%). The former's intensities of over 10 km/mol changed by a median of under 1% (at most 87%).", "On 10 structures, a cutoff of 800 eV with finer grids (or on a metal a finer k-mesh and semicore shells) moved the bands above 1200 cm⁻¹ by a median 0.4% (at most 0.9%), and moved or split the lower ones by a median 0.2% (at most 2.1%). The former's intensities of over 10 km/mol changed by a median 3% (at most 25%).", "Wavenumbers are unscaled, and are for this one structure at rest, with its periodic images moving in phase. Overtones, Fermi resonances, line widths, temperature, other conformers and sites, and coupling to groups that are held are all left out."], "before_the_step": {"moving_atoms": "Si₅H₅", "modes_given": "15 of 30", "bands": [{"assignment": "Si–H stretch of SiH on three Si", "at": "Si46 Si48 Si49 Si50 Si52", "modes": 5, "harmonic_per_cm": {"r²SCAN+rVV10": 2151, "rev-vdW-DF2": 2074, "PBEsol": 2090}, "range_per_cm": [2144, 2151], "with_anharmonicity_per_cm": 2069, "harmonic_with_D_per_cm": 1547, "in_plane_intensity_km_per_mol": {"PBEsol": 0.0}, "bond_Å": {"r²SCAN+rVV10": 1.495, "rev-vdW-DF2": 1.508, "PBEsol": 1.509}, "force_constant_eV_per_Å2": 15.9}, {"assignment": "bend of SiH on three Si", "at": "Si46 Si48 Si49 Si50 Si52", "modes": 10, "harmonic_per_cm": {"r²SCAN+rVV10": 625, "rev-vdW-DF2": 601, "PBEsol": 590}, "range_per_cm": [620, 637], "harmonic_with_D_per_cm": 466, "normal_intensity_km_per_mol": {"r²SCAN+rVV10": 0.0, "rev-vdW-DF2": 0.0, "PBEsol": 0.0}}], "agreement": "rev-vdW-DF2's wavenumbers lie a mean 3.7% below r²SCAN+rVV10's. PBEsol's wavenumbers lie a mean 4.2% below r²SCAN+rVV10's.", "positions_Å": "Si46 3.85 4.44 13.27; Si48 5.77 1.11 13.27; Si49 7.69 4.44 13.27; Si50 5.77 7.77 13.27; Si52 11.53 4.44 13.27; H64 3.85 4.44 14.77; H66 5.77 1.11 14.77; H67 7.69 4.44 14.77; H68 5.77 7.77 14.77; H70 11.53 4.44 14.77"}, "after_the_step": {"moving_atoms": "Si₆C₃H₁₃", "modes_given": "39 of 66", "bands": [{"assignment": "antisymmetric C–H stretch of CH₃ on Si", "at": "C74 C78 C82", "modes": 6, "harmonic_per_cm": {"r²SCAN+rVV10": 3096, "rev-vdW-DF2": 3005, "PBEsol": 3030}, "range_per_cm": [3090, 3116], "by_field_per_cm": {"normal": 3093, "in_plane": 3098}, "with_anharmonicity_per_cm": 2968, "harmonic_with_D_per_cm": 2289, "normal_intensity_km_per_mol": {"r²SCAN+rVV10": 14, "rev-vdW-DF2": 14, "PBEsol": 8.0}, "in_plane_intensity_km_per_mol": {"PBEsol": 24}, "bond_Å": {"r²SCAN+rVV10": 1.093, "rev-vdW-DF2": 1.102, "PBEsol": 1.103}, "force_constant_eV_per_Å2": 30.3}, {"assignment": "symmetric C–H stretch of CH₃ on Si", "at": "C74 C78 C82", "modes": 3, "harmonic_per_cm": {"r²SCAN+rVV10": 3010, "rev-vdW-DF2": 2926, "PBEsol": 2941}, "with_anharmonicity_per_cm": 2882, "harmonic_with_D_per_cm": 2163, "normal_intensity_km_per_mol": {"r²SCAN+rVV10": 11, "rev-vdW-DF2": 11, "PBEsol": 6.9}, "in_plane_intensity_km_per_mol": {"PBEsol": 11}, "bond_Å": {"r²SCAN+rVV10": 1.094, "rev-vdW-DF2": 1.104, "PBEsol": 1.104}, "force_constant_eV_per_Å2": 30.0}, {"assignment": "Si–H stretch of SiH on three Si", "at": "Si48 Si50 Si52", "modes": 3, "harmonic_per_cm": {"r²SCAN+rVV10": 2178, "rev-vdW-DF2": 2103, "PBEsol": 2105}, "with_anharmonicity_per_cm": 2100, "harmonic_with_D_per_cm": 1565, "bond_Å": {"r²SCAN+rVV10": 1.491, "rev-vdW-DF2": 1.504, "PBEsol": 1.506}, "force_constant_eV_per_Å2": 16.1}, {"assignment": "Si–H stretch of SiH on three Si", "at": "Si46", "modes": 1, "harmonic_per_cm": {"r²SCAN+rVV10": 2133, "rev-vdW-DF2": 2054, "PBEsol": 2070}, "with_anharmonicity_per_cm": 2053, "harmonic_with_D_per_cm": 1533, "in_plane_intensity_km_per_mol": {"PBEsol": 1.1}, "bond_Å": {"r²SCAN+rVV10": 1.497, "rev-vdW-DF2": 1.511, "PBEsol": 1.511}, "force_constant_eV_per_Å2": 15.6}, {"assignment": "antisymmetric deformation of CH₃ on Si", "at": "C74 C78 C82", "modes": 6, "harmonic_per_cm": {"r²SCAN+rVV10": 1438, "rev-vdW-DF2": 1399, "PBEsol": 1371}, "range_per_cm": [1429, 1452], "harmonic_with_D_per_cm": 1038, "normal_intensity_km_per_mol": {"r²SCAN+rVV10": 4.1, "rev-vdW-DF2": 3.8, "PBEsol": 5.3}, "in_plane_intensity_km_per_mol": {"PBEsol": 47}}, {"assignment": "umbrella of CH₃ on Si", "at": "C74 C78 C82", "modes": 3, "harmonic_per_cm": {"r²SCAN+rVV10": 1256, "rev-vdW-DF2": 1228, "PBEsol": 1198}, "range_per_cm": [1254, 1267], "harmonic_with_D_per_cm": 993, "normal_intensity_km_per_mol": {"r²SCAN+rVV10": 3.1, "rev-vdW-DF2": 2.2, "PBEsol": 3.2}, "in_plane_intensity_km_per_mol": {"PBEsol": 34}}, {"assignment": "rock of CH₃ on Si", "at": "C74 C78 C82", "modes": 3, "harmonic_per_cm": {"r²SCAN+rVV10": 850, "rev-vdW-DF2": 834, "PBEsol": 821}, "range_per_cm": [847, 851], "harmonic_with_D_per_cm": 712, "normal_intensity_km_per_mol": {"r²SCAN+rVV10": 72, "rev-vdW-DF2": 62, "PBEsol": 68}, "in_plane_intensity_km_per_mol": {"PBEsol": 170}}, {"assignment": "rock of CH₃ on Si", "at": "C74 C78 C82", "share_percent": 51, "mixed_with": "antisymmetric Si–C stretch of CH₃ on Si (38%)", "modes": 2, "harmonic_per_cm": {"r²SCAN+rVV10": 745, "rev-vdW-DF2": 732, "PBEsol": 725}, "normal_intensity_km_per_mol": {"r²SCAN+rVV10": 0.0, "rev-vdW-DF2": 0.0, "PBEsol": 0.0}, "in_plane_intensity_km_per_mol": {"PBEsol": 9.1}}, {"assignment": "antisymmetric Si–C stretch of CH₃ on Si", "at": "C74 C78 C82", "share_percent": 50, "mixed_with": "rock of CH₃ on Si (44%)", "modes": 2, "harmonic_per_cm": {"r²SCAN+rVV10": 689, "rev-vdW-DF2": 675, "PBEsol": 669}, "harmonic_with_D_per_cm": 542, "normal_intensity_km_per_mol": {"r²SCAN+rVV10": 0.0, "rev-vdW-DF2": 0.0, "PBEsol": 0.0}, "in_plane_intensity_km_per_mol": {"PBEsol": 10}, "bond_Å": {"r²SCAN+rVV10": 1.872, "rev-vdW-DF2": 1.884, "PBEsol": 1.877}, "force_constant_eV_per_Å2": 14.1}, {"assignment": "bend of SiH on three Si", "at": "Si46 Si48 Si50 Si52", "modes": 8, "harmonic_per_cm": {"r²SCAN+rVV10": 636, "rev-vdW-DF2": 613, "PBEsol": 599}, "range_per_cm": [619, 661], "harmonic_with_D_per_cm": 472, "normal_intensity_km_per_mol": {"r²SCAN+rVV10": 1.8, "rev-vdW-DF2": 4.7, "PBEsol": 4.5}}, {"assignment": "symmetric Si–C stretch of CH₃ on Si", "at": "C74 C78 C82", "share_percent": 46, "mixed_with": "bend of SiH on three Si (45%)", "modes": 1, "harmonic_per_cm": {"r²SCAN+rVV10": 630, "rev-vdW-DF2": 607}, "normal_intensity_km_per_mol": {"r²SCAN+rVV10": 3.5, "rev-vdW-DF2": 0.6}, "bond_Å": {"r²SCAN+rVV10": 1.872, "rev-vdW-DF2": 1.884, "PBEsol": 1.877}, "force_constant_eV_per_Å2": 14.1}, {"assignment": "Si–Si stretch of Si on three C and Si", "at": "Si73", "share_percent": 65, "mixed_with": "motion of the slab's own bonds (28%)", "coupling_percent": 6, "modes": 1, "harmonic_per_cm": {"r²SCAN+rVV10": 422, "rev-vdW-DF2": 409, "PBEsol": 411}, "harmonic_with_D_per_cm": 410, "normal_intensity_km_per_mol": {"r²SCAN+rVV10": 0.5, "rev-vdW-DF2": 0.5, "PBEsol": 0.4}, "in_plane_intensity_km_per_mol": {"PBEsol": 0.0}, "bond_Å": {"r²SCAN+rVV10": 2.386, "rev-vdW-DF2": 2.397, "PBEsol": 2.393}, "force_constant_eV_per_Å2": 7.3}], "agreement": "rev-vdW-DF2's wavenumbers lie a mean 2.8% below r²SCAN+rVV10's, and it agrees on the order of 10 of 10 pairs of bands 20 to 200 cm⁻¹ apart. PBEsol's wavenumbers lie a mean 3.4% below r²SCAN+rVV10's, and it agrees on the order of 8 of 8 pairs of bands 20 to 200 cm⁻¹ apart.", "positions_Å": "Si46 3.85 4.44 13.27; Si48 5.76 1.08 13.25; Si49 7.69 4.44 13.41; Si50 5.75 7.79 13.25; Si52 0.03 4.44 13.25; H64 3.81 4.45 14.77; H66 5.71 1.00 14.74; H68 5.70 7.87 14.74; H70 0.13 4.44 14.74; Si73 7.69 4.44 15.80; C74 6.62 3.06 16.47; H75 5.60 3.09 16.09; H76 7.04 2.07 16.25; H77 6.57 3.17 17.56; C78 9.42 4.20 16.47; H79 9.35 4.11 17.56; H80 10.07 5.06 16.25; H81 9.91 3.30 16.08; C82 7.03 6.06 16.47; H83 7.57 6.93 16.08; H84 7.15 6.05 17.55; H85 5.97 6.19 16.25"}, "difference_spectrum": {"about": "r²SCAN+rVV10's harmonic spectrum of the moving groups alone, after the step less before, for a field along the normal, with Gaussian lines 20 cm⁻¹ wide at half height. These are its largest peaks above 950 cm⁻¹ that come from the bands given, each as the km/mol of one line of the same height. A band that only shifts makes a loss beside a gain, though one of the two can be too low or too weak to be listed. Gases aren't included. Nor are any groups that were held, whose intensities can change by as much or more, as an adsorbate screens or turns them.", "peaks": [{"per_cm": 3093, "gain": 14, "mostly": "antisymmetric C–H stretch of CH₃ on Si"}, {"per_cm": 3010, "gain": 11, "mostly": "symmetric C–H stretch of CH₃ on Si"}, {"per_cm": 2178, "mostly": "Si–H stretch of SiH on three Si"}, {"per_cm": 2151, "mostly": "Si–H stretch of SiH on three Si"}, {"per_cm": 2128, "mostly": "Si–H stretch of SiH on three Si"}, {"per_cm": 1452, "gain": 3.8, "mostly": "antisymmetric deformation of CH₃ on Si"}, {"per_cm": 1267, "gain": 3.1, "mostly": "umbrella of CH₃ on Si"}], "held_groups": "By PBEsol's forces in fields of ±0.1 V/Å, and with each bond as a local mode, the held bonds' stretches' summed normal intensity goes from 46 to 41 km/mol for 4 Si–H."}, "run_times": ["r²SCAN+rVV10 relaxation in VASP, after a rough warm-up in PBEsol, 2 runs (72 to 84 atoms): 286 to 293 s each on 32 vCPUs (AMD EPYC, Intel Xeon).", "r²SCAN+rVV10 force constants and dipole derivatives by finite differences in VASP, after a rough warm-up in PBEsol, 7 runs (72 to 84 atoms): 1,819 to 5,370 s each on 32 vCPUs (AMD EPYC).", "r²SCAN+rVV10 forces in two fields along the normal in VASP, after a rough warm-up in PBEsol, 2 runs (72 to 84 atoms): 453 to 480 s each on 32 vCPUs (AMD EPYC).", "rev-vdW-DF2 relaxation in VASP, after a rough warm-up in PBEsol, 2 runs (72 to 84 atoms): 355 to 875 s each on 16 vCPUs (AMD EPYC).", "rev-vdW-DF2 force constants and dipole derivatives by finite differences in VASP, after a rough warm-up in PBEsol, 4 runs (72 to 84 atoms): 1,239 to 7,417 s each on 16 vCPUs (AMD EPYC).", "rev-vdW-DF2 forces in two fields along the normal in VASP, after a rough warm-up in PBEsol, 2 runs (72 to 84 atoms): 496 to 500 s each on 16 vCPUs (AMD EPYC, Intel Xeon).", "PBEsol relaxation in VASP, after a rough warm-up in PBEsol, 2 runs (72 to 84 atoms): 178 to 429 s each on 16 vCPUs (AMD EPYC).", "PBEsol force constants and dipole derivatives by finite differences in VASP, after a rough warm-up in PBEsol, 4 runs (72 to 84 atoms): 943 to 4,092 s each on 16 vCPUs (AMD EPYC, Intel Xeon).", "PBEsol Born charges by perturbation theory in VASP, after a rough warm-up in PBEsol, 2 runs (72 to 84 atoms): 1,040 to 1,284 s each on 16 vCPUs (AMD EPYC, Intel Xeon).", "PBEsol forces in two fields along the normal in VASP, after a rough warm-up in PBEsol, 2 runs (72 to 84 atoms): 245 to 408 s each on 16 vCPUs (AMD EPYC)."]}